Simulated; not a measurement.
{"formula": "Nd2CdGe2", "space_group": "P4/mbm", "property": "Bader charges", "method": {"name": "r²SCAN, with Bader's analysis of the density", "program": "our DFT code", "known_error": "In our tests on ten compounds of lanthanides with 4f in the core, our DFT code's charge on the lanthanide was 0.03 to 0.08 e higher than VASP's, and no other element's differed by more."}, "notes": ["A Bader charge is not an oxidation state: in a salt it's usually smaller, and in an alloy it also counts how the atoms share the space.", "Our own script averages the atoms' charges, and gives any maximum of the density on a bond between two like atoms of a non-metal or metalloid to those atoms.", "Electrons between the atoms, as in an electride, count as an atom's unless the density has a maximum there.", "The remaining notes are on the crystal's structure and ground state.", "Nd is calculated as trivalent, with its 4f electrons held in the core, so their moment and levels are left out. Its PAW file is pslibrary's, regenerated with an added f projector that was set by agreement with VASP."], "structure": {"cell": {"a": 7.492, "c": 4.344}, "sites": [["Nd", "4g", 0.1799, 0.6799, 0], ["Cd", "2b", 0, 0, 0.5], ["Ge", "4h", 0.3815, 0.8815, 0.5]], "relaxed_in": "r²SCAN", "starting_structure": "a calculated one from the Materials Project"}, "values": {"mean_charges_e": {"Nd": 1.4, "Cd": -0.37, "Ge": -1.21}, "mean_basin_volumes_Å3": {"Nd": 21.7, "Cd": 26.8, "Ge": 25.9}}, "ground_state": {"method": "r²SCAN", "program": "our DFT code", "energy_above_hull_meV_per_atom": 0, "magnetic_order_without_4f_moments": "none"}, "run_times": {"this_property": ["Our DFT code, r²SCAN single point with Bader charges (10 atoms, 350 k-points): 36 s on 4 vCPUs (AMD EPYC)."]}}